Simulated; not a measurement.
{"formula": "SrPdAuIn2", "space_group": "P4/nmm", "property": "plasma frequency and Fermi velocity", "method": {"name": "r²SCAN", "program": "The DFT code and BoltzTraP2 26.3.1", "known_error": "In our tests on 28 metals, its plasma frequencies missed the measured ones by 13% in the median and were mostly too high, most of all in the magnets Fe and FeSn, at 1.7 and 2.6 times the measured."}, "notes": ["BoltzTraP2 interpolated the bands from 544 irreducible k-points. The sums over the Fermi surface are at 300 K, without spin–orbit coupling. The plasma frequency is Drude's, unscreened. All electrons are taken to have one mean free path λ, which isn't calculated. Correlations that make electrons heavier are left out."], "values": {"plasma_frequency_eV": 4.81, "rms_fermi_velocity_1e5_m_per_s": 6.91, "resistivity_times_mean_free_path_1e-16_ohm_m2": 15.9, "lowest_plasma_frequency_eV": 3.49, "highest_plasma_frequency_eV": 5.35, "resistivity_times_mean_free_path_along_best_axis_1e-16_ohm_m2": 12.7, "resistivity_times_mean_free_path_along_worst_axis_1e-16_ohm_m2": 31.6}, "structure": {"origin_choice": 2, "cell": {"a": 4.658, "c": 11.18}, "sites": [["Sr", "2c", 0.25, 0.25, 0.2391], ["Pd", "2a", 0.75, 0.25, 0], ["Au", "2c", 0.25, 0.25, 0.6423], ["In", "2b", 0.75, 0.25, 0.5], ["In", "2c", 0.25, 0.25, 0.8857]], "relaxed_in": "r²SCAN", "starting_structure": "a calculated one from the Open Quantum Materials Database"}, "ground_state": {"method": "r²SCAN", "program": "dft", "energy_above_hull_meV_per_atom": 21, "magnetic_order": "none"}, "notes_on_the_results": {"notes": ["The plasma frequency is 5.35 eV in the ab plane and 3.49 along c, with a root mean square of 4.81. On their own k-mesh, these sums have 0.45 states per eV and atom at the Fermi level.", "The resistivity times λ is 12.7 × 10⁻¹⁶ Ω m² in the ab plane and 31.6 along c, with a harmonic mean of 15.9."]}, "run_times": {"this_property": ["r²SCAN single point with band energies (10 atoms, 196 k-points, bands at 40 k-points): 22 s on 4 vCPUs (AMD EPYC).", "r²SCAN single point with band energies, 6 runs (10 atoms, 196 k-points): from 11 s (bands at 92 k-points) to 23 s (bands at 320 k-points) on 16 vCPUs (AMD EPYC), summing to 1.7 min.", "BoltzTraP2, band interpolation and Boltzmann transport, 4 runs (10 atoms): from 5 s (8 bands, 40 irreducible k-points) to 10 s (9 bands, 544 irreducible k-points) on 4 vCPUs (Intel Xeon), summing to 29 s.", "Together these used 31 vCPU-minutes."]}}